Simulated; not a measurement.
{"formula": "YZr5O12", "space_group": "P1", "property": "magnetic ground state among collinear orders", "method": {"name": "r²SCAN", "program": "dft", "known_error": "On insulators without a U in our tests, it told rightly whether a magnet has a net moment or is an antiferromagnet in 124 of 135, missed measured ordered moments by 0.4 μB on average, and gave an order to 9 of 22 that really have none. Its competing phases and elements may have used one too. Put on one zero, their energies agreed within 0.13 meV per atom in nine of ten, but about one magnetic run in fifty ended in another state."}, "notes": ["The moments are spins alone, and a site's is that within a sphere whose radius is about 0.4 of its atom's shortest bond.", "A label such as O8 counts that element's sites, in the structure's order.", "Where the moments lie on non-metals, the gap in r²SCAN can be far narrower than a hybrid functional's."], "caution": "Some of these results are doubtful; see the notes after them.", "values": {"magnetic_order": "ferromagnetic", "kind_of_order_is_decided_in_this_method": true, "net_moment_μB_per_formula_unit": 1.0, "magnetisation_T": 0.055, "site_moments_μB": {"O8": 0.46, "O5": 0.42}, "list_of_orders": [{"order": "parallel spins", "energy_meV_per_magnetic_atom": 0}, {"order": "spins opposed in none of the O–O pairs at 2.66 Å and all at 6.15 Å", "energy_meV_per_magnetic_atom": 3.0}, {"order": "spins opposed in 1/4 of the O–O pairs at 2.66 Å and 1/4 at 6.15 Å", "energy_meV_per_magnetic_atom": 7.6}, {"order": "spins opposed in all of the O–O pairs at 2.66 Å and none at 6.15 Å", "energy_meV_per_magnetic_atom": 26}]}, "structure": {"cell": {"a": 5.208, "b": 6.372, "c": 7.371, "alpha": 107.68, "beta": 90.59, "gamma": 113.01}, "sites": [["Y", "1a", 0, 0, 0], ["Zr", "1a", 0.0631, 0.0391, 0.5143], ["Zr", "1a", 0.346, 0.7063, 0.1787], ["Zr", "1a", 0.3553, 0.6761, 0.6393], ["Zr", "1a", 0.6889, 0.318, 0.839], ["Zr", "1a", 0.6961, 0.3375, 0.3588], ["O", "1a", 0.0029, 0.6427, 0.9738], ["O", "1a", 0.0753, 0.6946, 0.4027], ["O", "1a", 0.2668, 0.974, 0.7522], ["O", "1a", 0.2939, 0.0556, 0.2571], ["O", "1a", 0.3798, 0.399, 0.0015], ["O", "1a", 0.453, 0.3384, 0.6125], ["O", "1a", 0.5006, 0.5799, 0.3836], ["O", "1a", 0.532, 0.7352, 0.9198], ["O", "1a", 0.7491, 0.9858, 0.3006], ["O", "1a", 0.7742, 0.0038, 0.7105], ["O", "1a", 0.804, 0.2677, 0.0912], ["O", "1a", 0.9709, 0.3797, 0.5941]], "relaxed_in": "r²SCAN", "starting_structure": "a calculated one from the Alexandria database"}, "ground_state": {"method": "r²SCAN", "program": "dft", "energy_above_hull_meV_per_atom": 87}, "notes_on_the_results": {"notes": ["By their coarse meshes of k-points, the list's energies can be several meV off.", "The crystal's relaxation began in space group C2 with 18 atoms in the primitive cell, and didn't keep that symmetry.", "This is the lowest state found from 26 collinear starts. The list's distances and energies, per magnetic atom, are from rougher runs with fewer k-points, on one structure from earlier in the search, far from the final one. The atoms that count as magnetic here are 1/6 of the O."]}}